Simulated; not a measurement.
{"material": "amorphous Al₇₈Zr₂₂ oxide", "family": "silicate glasses and oxynitrides", "design": {"base": "Al", "second": "Zr", "second_percent": 22, "third": null, "third_percent": 0, "fourth": null, "fourth_percent": 0, "nitrogen": 0}, "nominal_atomic_percent": {"Al": 29.89, "O": 61.69, "Zr": 8.43}, "method": "One cell of this glass, which learned potentials quenched from the melt and DFT then relaxed. One cell's values scatter about the glass's. Springs kept the hot anions from pairing. So fast a quench leaves more disorder than a real glass has, and the composition may really crystallise or unmix. VASP then calculated the cells in r²SCAN+rVV10 at one k-point, without spin. A cell counts as relaxed if no force is over 0.15 eV/Å. A learned potential proposes how the ions follow a strain or a field, and directions in which it slides are pinned. That can leave one cell's modulus a fifth too high. The moduli are Voigt's averages, an upper bound. Neighbours are counted within 1.32 times the cation's usual distance to its three nearest anions, and their means are over the cations. The mean bond length averages each kind of bond's median. The formation energy is from the elements' crystals and molecules, whose runs had their own cutoff and k-meshes, with no correction. The electrons' responses are plain r²SCAN's. The spectrum is of independent electrons on a finer mesh, with the empty bands raised by HSE06's shift. Tauc's line is fitted where α is 30,000 to 200,000 per cm, and no gap is given where it ends well below the cells' lowest transitions. The index is at 633 nm, from ε∞ in a finite field, with that spectrum's dispersion.", "check_against_measurements": {"summary": "Against measurements on dense films and bulk glasses of oxides and oxynitrides, this method's mean error, and its root-mean-square error in a change, were: density 1% low and 5% (45 cases); Young's modulus 18% low and 21% (29 cases); index 1% high and 3% (34 cases); dielectric constant κ 3% low and 37% (76 cases); Tauc gap 13% low and 23% (31 cases, and 1 with no value). Over amorphous materials of all sorts, they were 1% high and 2% for 50 bond lengths, and 1% high and 13% for 53 coordination numbers. No formation energy or thermal conductivity was compared.", "properties": {"density": {"bar": "met", "least_change_taken_as_resolved": "12%"}, "Young's modulus": {"bar": "missed, with an error in a change of 21% (23% among films), against a bar of 11% and 64% for predicting no change", "least_change_taken_as_resolved": "26%"}, "refractive index": {"bar": "missed, with an error in a change of 4.1% among films, against a bar of 3.5% and 19% for predicting no change", "least_change_taken_as_resolved": "7%"}, "dielectric constant κ": {"bar": "missed, with an error in a change of 37% (45% among films), against a bar of 15% and 90% for predicting no change", "least_change_taken_as_resolved": "45%"}, "Tauc gap": {"bar": "missed, with an error in a change of 23%, against a bar of 9% and 39% for predicting no change", "least_change_taken_as_resolved": "26%"}, "mean bond length": {"bar": "missed, with an error in a change of 2.7% among films, against a bar of 2% and 22% for predicting no change", "least_change_taken_as_resolved": "4%"}, "mean coordination number": {"bar": "missed, with an error in a change of 13% (15% among films), against a bar of 10% and 69% for predicting no change", "least_change_taken_as_resolved": "17%"}}}, "atoms_in_the_cell": {"Al": 30, "O": 61, "Zr": 8}, "density_g_per_cm3": 3.969, "youngs_modulus_gpa": 180.989, "mean_coordination": 5.342, "mean_bond_length_angstrom": 1.915, "formation_energy_ev_per_atom": -3.336, "static_dielectric_constant": 13.73, "refractive_index": 1.835, "tauc_gap_ev": 5.451, "bulk_modulus_gpa": 149.417, "shear_modulus_gpa": 69.712, "electronic_dielectric_constant": 3.297, "hse06_gap_between_levels_at_gamma_ev": 5.249, "failures": [], "structure_from_the_learned_potential": {"cubic_cell_side_angstrom": 10.191, "positions_angstrom": {"Al": [[1.991, 0.035, 5.056], [1.449, 5.35, 4.567], [4.029, 6.715, 9.207], [0.908, 1.514, 7.035], [1.129, 7.719, 2.946], [7.648, 0.35, 3.826], [0.493, 4.296, 7.43], [3.38, 10.18, 0.462], [5.108, 6.737, 6.776], [0.065, 2.218, 4.363], [1.728, 7.361, 7.014], [5.342, 8.104, 1.126], [0.817, 10.176, 2.098], [5.55, 3.77, 1.463], [5.085, 9.711, 8.571], [3.214, 2.083, 8.063], [4.773, 4.098, 4.415], [9.302, 9.24, 6.179], [9.699, 2.748, 1.015], [9.099, 5.397, 3.012], [8.702, 6.542, 6.967], [7.573, 8.402, 9.028], [4.656, 0.984, 2.812], [8.494, 8.19, 1.462], [6.745, 0.652, 1.073], [2.632, 3.978, 10.125], [0.483, 9.368, 9.387], [6.644, 8.905, 6.369], [1.071, 6.552, 10.032], [3.672, 8.351, 4.648]], "O": [[3.75, 0.659, 9.034], [7.28, 7.038, 6.056], [0.279, 0.267, 5.768], [9.296, 3.131, 9.402], [1.649, 2.969, 8.077], [8.295, 1.544, 0.669], [1.576, 9.893, 0.488], [4.767, 6.443, 0.657], [5.236, 8.053, 5.45], [0.471, 3.907, 3.826], [0.253, 6.367, 3.691], [0.153, 0.631, 8.389], [7.285, 2.624, 7.655], [3.091, 1.194, 1.826], [5.963, 8.192, 7.994], [10.112, 2.789, 6.23], [6.961, 7.978, 0.483], [8.101, 9.483, 7.506], [3.971, 3.151, 9.361], [8.522, 1.847, 4.362], [1.631, 9.391, 3.45], [1.737, 1.714, 4.358], [9.007, 9.173, 9.918], [3.486, 7.075, 7.512], [1.291, 3.364, 0.888], [5.796, 2.045, 1.718], [7.632, 9.796, 2.242], [5.989, 0.721, 4.053], [3.693, 4.063, 1.459], [5.096, 5.548, 5.398], [6.553, 4.156, 0.024], [4.144, 2.501, 3.792], [5.021, 7.564, 2.898], [9.6, 6.644, 0.664], [2.616, 1.034, 6.645], [4.176, 8.566, 9.836], [6.083, 3.111, 5.247], [8.934, 4.264, 1.631], [5.558, 0.136, 6.894], [1.395, 5.528, 6.343], [5.573, 4.858, 2.944], [7.921, 9.317, 5.049], [10.013, 7.67, 6.53], [7.983, 4.927, 4.364], [7.962, 6.859, 2.72], [8.921, 4.814, 6.96], [4.388, 2.85, 6.984], [0.291, 5.32, 8.91], [1.236, 7.893, 8.78], [8.129, 6.748, 8.609], [2.334, 8.618, 5.874], [3.752, 10.136, 4.374], [0.208, 1.637, 2.368], [1.932, 6.965, 1.481], [5.011, 9.878, 1.507], [10.001, 8.72, 2.183], [5.33, 5.639, 8.195], [2.668, 7.047, 3.915], [2.956, 4.612, 3.872], [6.545, 0.234, 9.486], [2.633, 5.65, 9.633]], "Zr": [[2.261, 2.862, 2.746], [8.648, 5.137, 9.859], [8.37, 1.287, 8.878], [5.653, 3.734, 8.401], [3.629, 6.052, 2.298], [7.975, 3.403, 5.701], [4.757, 1.391, 5.583], [6.526, 6.568, 4.113]]}}, "structure_relaxed_by_dft": {"cubic_cell_side_angstrom": 10.171, "positions_angstrom": {"Al": [[2.006, 0.022, 5.047], [1.454, 5.362, 4.559], [4.028, 6.695, 9.197], [0.915, 1.502, 7.032], [1.106, 7.703, 2.941], [7.645, 0.346, 3.812], [0.492, 4.281, 7.425], [3.374, 10.153, 0.463], [5.082, 6.731, 6.763], [0.08, 2.208, 4.36], [1.735, 7.349, 6.989], [5.324, 8.089, 1.138], [0.85, 10.165, 2.099], [5.531, 3.771, 1.446], [5.077, 9.692, 8.553], [3.224, 2.077, 8.053], [4.761, 4.099, 4.4], [9.29, 9.214, 6.162], [9.668, 2.74, 1.022], [9.062, 5.393, 3.01], [8.692, 6.52, 6.95], [7.557, 8.383, 9.01], [4.644, 0.982, 2.811], [8.483, 8.187, 1.451], [6.728, 0.655, 1.073], [2.605, 3.945, 10.07], [0.477, 9.344, 9.365], [6.63, 8.887, 6.356], [1.066, 6.541, 10.008], [3.684, 8.321, 4.557]], "O": [[3.748, 0.656, 9.018], [7.267, 7.024, 6.052], [0.289, 0.259, 5.756], [9.268, 3.127, 9.38], [1.662, 2.972, 8.107], [8.282, 1.537, 0.676], [1.572, 9.867, 0.481], [4.772, 6.422, 0.669], [5.228, 8.041, 5.432], [0.468, 3.9, 3.83], [0.231, 6.355, 3.684], [0.155, 0.626, 8.377], [7.275, 2.59, 7.616], [3.07, 1.178, 1.828], [5.95, 8.177, 7.981], [10.117, 2.782, 6.235], [6.94, 7.966, 0.483], [8.094, 9.45, 7.492], [3.992, 3.146, 9.346], [8.52, 1.829, 4.367], [1.681, 9.349, 3.43], [1.747, 1.695, 4.349], [8.987, 9.149, 9.909], [3.474, 7.06, 7.51], [1.274, 3.357, 0.887], [5.78, 2.049, 1.709], [7.606, 9.77, 2.235], [5.997, 0.746, 4.041], [3.675, 4.042, 1.444], [5.068, 5.548, 5.381], [6.542, 4.151, 0.013], [4.141, 2.503, 3.778], [4.931, 7.588, 2.92], [9.582, 6.641, 0.673], [2.615, 1.032, 6.641], [4.164, 8.544, 9.823], [6.071, 3.13, 5.247], [8.904, 4.258, 1.636], [5.558, 0.138, 6.879], [1.393, 5.515, 6.34], [5.55, 4.861, 2.927], [7.91, 9.294, 5.035], [10.002, 7.647, 6.51], [7.952, 4.935, 4.361], [7.927, 6.862, 2.711], [8.896, 4.792, 6.955], [4.372, 2.857, 6.961], [0.288, 5.307, 8.903], [1.229, 7.879, 8.75], [8.124, 6.736, 8.592], [2.359, 8.588, 5.836], [3.77, 10.126, 4.353], [0.21, 1.634, 2.373], [1.916, 6.97, 1.471], [5.001, 9.863, 1.503], [9.974, 8.732, 2.208], [5.327, 5.64, 8.184], [2.629, 6.982, 3.92], [2.946, 4.587, 3.868], [6.531, 0.241, 9.468], [2.632, 5.634, 9.63]], "Zr": [[2.248, 2.863, 2.738], [8.623, 5.131, 9.849], [8.354, 1.292, 8.858], [5.657, 3.733, 8.362], [3.589, 6.025, 2.277], [7.972, 3.391, 5.676], [4.754, 1.394, 5.57], [6.505, 6.572, 4.117]]}}, "run_times": ["melt and quench on the learned potential PET-MAD-S 1.6, 3 runs (99 atoms): 5,628 to 5,799 s each on 4 vCPUs (Intel Xeon).", "r²SCAN+rVV10 relaxation in VASP, 6 runs (99 to 102 atoms): 320 to 523 s each on 16 vCPUs (AMD EPYC).", "r²SCAN response to a field in VASP, 4 runs (99 to 102 atoms): 550 to 1,236 s each on 16 vCPUs (AMD EPYC, Intel Xeon).", "r²SCAN+rVV10 force constants in VASP, 4 runs (99 to 102 atoms): 390 to 1,020 s each on 16 vCPUs (AMD EPYC, Intel Xeon).", "r²SCAN+rVV10 elastic constants in VASP, 6 runs (99 to 102 atoms): 519 to 881 s each on 16 vCPUs (AMD EPYC, Intel Xeon).", "HSE06 levels in VASP, 4 runs (99 to 102 atoms): 122 to 187 s each on 16 vCPUs (AMD EPYC).", "r²SCAN optical spectrum in VASP, 4 runs (99 to 102 atoms): 349 to 625 s each on 16 vCPUs (AMD EPYC).", "melt and quench on the learned potential PET-MAD-S 1.6 (with VASP's single points, to correct its pressure), 3 runs (102 atoms): 7,954 to 7,985 s each on 4 vCPUs (AMD EPYC)."]}